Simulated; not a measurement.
{"material": "amorphous Al₅₈Sc₄₂ oxide", "family": "amorphous high-κ oxides", "design": {"base": "Al", "second": "Sc", "second_percent": 42, "third": null, "third_percent": 0, "fourth": null, "fourth_percent": 0, "nitrogen": 0}, "nominal_atomic_percent": {"Al": 23.2, "O": 60.0, "Sc": 16.8}, "method": "One cell of this glass, which learned potentials quenched from the melt and DFT then relaxed. One cell's values scatter about the glass's. Springs kept the hot anions from pairing. So fast a quench leaves more disorder than a real glass has, and the composition may really crystallise or unmix. VASP then calculated the cells in r²SCAN+rVV10 at one k-point, without spin. A cell counts as relaxed if no force is over 0.15 eV/Å. A learned potential proposes how the ions follow a strain or a field, and directions in which it slides are pinned. That can leave one cell's modulus a fifth too high. The moduli are Voigt's averages, an upper bound. Neighbours are counted within 1.32 times the cation's usual distance to its three nearest anions, and their means are over the cations. The mean bond length averages each kind of bond's median. The formation energy is from the elements' crystals and molecules, whose runs had their own cutoff and k-meshes, with no correction. The electrons' responses are plain r²SCAN's. The spectrum is of independent electrons on a finer mesh, with the empty bands raised by HSE06's shift. Tauc's line is fitted where α is 30,000 to 200,000 per cm, and no gap is given where it ends well below the cells' lowest transitions. The index is at 633 nm, from ε∞ in a finite field, with that spectrum's dispersion.", "check_against_measurements": {"summary": "Against measurements on dense films and bulk glasses of oxides and oxynitrides, this method's mean error, and its root-mean-square error in a change, were: density 1% low and 5% (45 cases); Young's modulus 18% low and 21% (29 cases); index 1% high and 3% (34 cases); dielectric constant κ 3% low and 37% (76 cases); Tauc gap 13% low and 23% (31 cases, and 1 with no value). Over amorphous materials of all sorts, they were 1% high and 2% for 50 bond lengths, and 1% high and 13% for 53 coordination numbers. No formation energy or thermal conductivity was compared.", "properties": {"density": {"bar": "met", "least_change_taken_as_resolved": "12%"}, "Young's modulus": {"bar": "missed, with an error in a change of 21% (23% among films), against a bar of 11% and 64% for predicting no change", "least_change_taken_as_resolved": "26%"}, "refractive index": {"bar": "missed, with an error in a change of 4.1% among films, against a bar of 3.5% and 19% for predicting no change", "least_change_taken_as_resolved": "7%"}, "dielectric constant κ": {"bar": "missed, with an error in a change of 37% (45% among films), against a bar of 15% and 90% for predicting no change", "least_change_taken_as_resolved": "57%"}, "Tauc gap": {"bar": "missed, with an error in a change of 23%, against a bar of 9% and 39% for predicting no change", "least_change_taken_as_resolved": "26%"}, "mean bond length": {"bar": "missed, with an error in a change of 2.7% among films, against a bar of 2% and 22% for predicting no change", "least_change_taken_as_resolved": "4%"}, "mean coordination number": {"bar": "missed, with an error in a change of 13% (15% among films), against a bar of 10% and 69% for predicting no change", "least_change_taken_as_resolved": "17%"}}}, "atoms_in_the_cell": {"Al": 23, "O": 60, "Sc": 17}, "density_g_per_cm3": 3.553, "youngs_modulus_gpa": 168.051, "mean_coordination": 5.275, "mean_bond_length_angstrom": 1.974, "formation_energy_ev_per_atom": -3.476, "static_dielectric_constant": 13.605, "refractive_index": 1.888, "tauc_gap_ev": 5.813, "bulk_modulus_gpa": 130.666, "shear_modulus_gpa": 65.356, "electronic_dielectric_constant": 3.481, "hse06_gap_between_levels_at_gamma_ev": 5.374, "failures": [], "structure_from_the_learned_potential": {"cubic_cell_side_angstrom": 10.321, "positions_angstrom": {"Al": [[6.405, 8.996, 6.37], [1.749, 0.196, 7.65], [0.059, 2.628, 5.802], [3.347, 5.595, 6.721], [9.523, 7.354, 3.443], [4.272, 9.922, 1.584], [5.209, 3.38, 4.845], [10.072, 4.692, 0.467], [7.523, 6.843, 1.514], [4.032, 3.905, 2.007], [6.484, 9.898, 10.212], [3.024, 2.662, 7.568], [7.748, 4.871, 4.317], [1.831, 8.253, 2.978], [2.606, 2.442, 4.865], [6.561, 1.962, 2.184], [9.435, 3.106, 2.728], [0.739, 0.617, 3.857], [9.116, 6.767, 6.583], [0.653, 4.588, 7.93], [1.772, 9.395, 0.347], [6.725, 6.98, 9.113], [6.604, 4.866, 6.898]], "O": [[10.017, 3.011, 10.108], [7.641, 0.561, 2.968], [6.549, 3.246, 6.161], [0.884, 6.785, 3.146], [2.441, 0.849, 4.13], [8.754, 3.368, 4.378], [1.123, 3.435, 4.617], [1.659, 1.862, 6.492], [4.563, 2.882, 8.472], [8.459, 8.324, 2.337], [7.134, 5.413, 8.448], [6.122, 6.11, 0.328], [7.96, 3.018, 1.738], [5.462, 8.136, 5.137], [0.308, 4.278, 2.096], [9.839, 1.053, 5.09], [3.547, 6.894, 9.612], [9.761, 7.606, 5.172], [7.893, 5.673, 5.925], [2.864, 7.215, 7.231], [2.965, 0.508, 0.823], [3.46, 10.115, 7.021], [5.474, 0.253, 8.891], [0.38, 0.135, 0.459], [5.986, 4.833, 4.047], [2.823, 8.507, 1.59], [3.591, 3.436, 3.659], [7.208, 2.685, 9.074], [4.858, 9.854, 3.206], [9.872, 3.365, 7.318], [7.765, 9.342, 5.246], [5.974, 7.284, 2.593], [5.041, 8.842, 0.345], [1.084, 9.36, 6.339], [2.197, 9.211, 8.971], [0.807, 5.28, 9.542], [2.891, 3.18, 0.903], [0.526, 7.981, 0.051], [5.773, 0.331, 5.975], [0.353, 6.143, 7.123], [0.449, 9.363, 3.129], [5.995, 2.174, 3.842], [0.064, 1.613, 2.532], [3.975, 2.646, 5.962], [8.021, 1.036, 7.048], [8.177, 0.231, 10.27], [2.77, 5.777, 5.042], [5.999, 8.059, 7.855], [8.379, 6.012, 3.161], [2.287, 1.669, 8.909], [5.685, 0.796, 1.088], [2.86, 8.301, 4.363], [5.022, 5.442, 6.368], [7.548, 8.145, 10.187], [5.48, 3.316, 1.218], [10.214, 0.219, 8.196], [3.604, 5.623, 2.347], [8.557, 5.562, 0.581], [8.79, 8.126, 7.668], [2.377, 4.346, 7.517]], "Sc": [[7.062, 4.181, 0.053], [1.713, 7.038, 9.006], [9.403, 9.031, 9.447], [8.982, 1.865, 8.717], [3.936, 9.942, 5.049], [7.496, 1.336, 5.015], [1.321, 1.988, 0.48], [6.042, 1.736, 7.606], [4.26, 1.934, 10.167], [4.14, 8.845, 8.474], [4.419, 6.984, 1.009], [6.639, 8.989, 3.511], [1.821, 4.957, 3.412], [4.756, 6.464, 4.253], [9.18, 10.28, 1.813], [9.436, 9.747, 6.426], [1.54, 7.545, 5.731]]}}, "structure_relaxed_by_dft": {"cubic_cell_side_angstrom": 10.31, "positions_angstrom": {"Al": [[6.412, 8.987, 6.359], [1.75, 0.192, 7.643], [0.083, 2.607, 5.825], [3.334, 5.582, 6.717], [9.515, 7.356, 3.421], [4.268, 9.912, 1.585], [5.19, 3.383, 4.836], [10.059, 4.692, 0.468], [7.517, 6.829, 1.517], [4.034, 3.91, 2.017], [6.484, 9.882, 10.204], [3.022, 2.655, 7.566], [7.72, 4.878, 4.292], [1.837, 8.237, 2.968], [2.604, 2.441, 4.865], [6.554, 1.959, 2.18], [9.415, 3.1, 2.722], [0.738, 0.61, 3.859], [9.097, 6.752, 6.568], [0.641, 4.578, 7.932], [1.769, 9.392, 0.35], [6.727, 6.971, 9.099], [6.59, 4.856, 6.886]], "O": [[10.012, 3.011, 10.096], [7.632, 0.568, 2.97], [6.537, 3.236, 6.149], [0.883, 6.774, 3.128], [2.439, 0.846, 4.133], [8.709, 3.369, 4.348], [1.114, 3.426, 4.62], [1.662, 1.848, 6.496], [4.561, 2.877, 8.469], [8.455, 8.331, 2.32], [7.125, 5.401, 8.435], [6.115, 6.104, 0.326], [7.958, 2.994, 1.715], [5.454, 8.135, 5.136], [0.295, 4.272, 2.097], [9.827, 1.062, 5.087], [3.572, 6.891, 9.593], [9.748, 7.583, 5.154], [7.87, 5.667, 5.905], [2.847, 7.204, 7.22], [2.962, 0.512, 0.827], [3.469, 10.115, 7.022], [5.477, 0.245, 8.881], [0.377, 0.142, 0.453], [5.958, 4.839, 4.031], [2.827, 8.504, 1.582], [3.583, 3.437, 3.663], [7.188, 2.672, 9.072], [4.856, 9.843, 3.205], [9.859, 3.349, 7.321], [7.771, 9.322, 5.238], [5.967, 7.286, 2.589], [5.04, 8.837, 0.349], [1.088, 9.355, 6.311], [2.204, 9.202, 8.968], [0.808, 5.281, 9.538], [2.888, 3.185, 0.919], [0.536, 7.975, 0.058], [5.776, 0.332, 5.956], [0.343, 6.124, 7.11], [0.454, 9.348, 3.125], [5.978, 2.182, 3.831], [0.068, 1.613, 2.537], [3.971, 2.644, 5.963], [8.015, 1.031, 7.045], [8.173, 0.237, 10.255], [2.748, 5.761, 5.041], [6.006, 8.054, 7.844], [8.357, 6.023, 3.143], [2.292, 1.665, 8.908], [5.688, 0.79, 1.089], [2.877, 8.264, 4.349], [5.008, 5.429, 6.361], [7.53, 8.146, 10.174], [5.473, 3.308, 1.225], [10.213, 0.206, 8.186], [3.595, 5.626, 2.352], [8.546, 5.564, 0.569], [8.786, 8.105, 7.663], [2.363, 4.336, 7.513]], "Sc": [[7.045, 4.173, 0.049], [1.733, 7.028, 9.003], [9.392, 9.012, 9.446], [8.962, 1.843, 8.732], [3.936, 9.926, 5.045], [7.489, 1.372, 5.004], [1.329, 1.991, 0.487], [6.03, 1.721, 7.592], [4.262, 1.938, 10.165], [4.148, 8.85, 8.467], [4.418, 6.978, 1.015], [6.641, 8.988, 3.506], [1.814, 4.945, 3.406], [4.725, 6.482, 4.247], [9.174, 10.292, 1.811], [9.428, 9.738, 6.419], [1.524, 7.523, 5.717]]}}, "run_times": ["melt and quench on the learned potential PET-MAD-S 1.6 (with VASP's single points, to correct its pressure), 6 runs (100 atoms): 6,770 to 10,645 s each on 4 vCPUs (AMD EPYC, Intel Xeon).", "r²SCAN+rVV10 relaxation in VASP, 6 runs (100 atoms): 331 to 3,418 s each on 16 vCPUs (AMD EPYC, Intel Xeon).", "r²SCAN response to a field in VASP, 4 runs (100 atoms): 546 to 1,874 s each on 16 vCPUs (AMD EPYC, Intel Xeon).", "r²SCAN+rVV10 force constants in VASP, 4 runs (100 atoms): 447 to 1,649 s each on 16 vCPUs (AMD EPYC, Intel Xeon).", "r²SCAN+rVV10 elastic constants in VASP, 6 runs (100 atoms): 701 to 1,746 s each on 16 vCPUs (AMD EPYC).", "HSE06 levels in VASP, 4 runs (100 atoms): 150 to 205 s each on 16 vCPUs (AMD EPYC, Intel Xeon).", "r²SCAN optical spectrum in VASP, 4 runs (100 atoms): 664 to 1,206 s each on 16 vCPUs (AMD EPYC)."]}